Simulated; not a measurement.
{"formula": "Ba3Rh2O7", "space_group": "I4/mmm", "property": "plasma frequency and Fermi velocity", "method": {"name": "r²SCAN", "program": "The DFT code and BoltzTraP2 26.3.1", "known_error": "In our tests on 28 metals, its plasma frequencies missed the measured ones by 13% in the median and were mostly too high, most of all in the magnets Fe and FeSn, at 1.7 and 2.6 times the measured."}, "notes": ["BoltzTraP2 interpolated the bands from 302 irreducible k-points. The sums over the Fermi surface are at 300 K, without spin–orbit coupling. The plasma frequency is Drude's, unscreened. All electrons are taken to have one mean free path λ, which isn't calculated. Correlations that make electrons heavier are left out.", "These are the figures of the magnetic order that is given, and can change much with that order.", "The remaining notes are on the crystal's structure and ground state.", "Without a U, r²SCAN can turn an insulating oxide or halide with moments into a metal.", "r²SCAN can give a metal moments that are too large, or that the real one lacks, and can choose the wrong order."], "caution": "Some of these results are doubtful; see the notes after them.", "structure": {"cell": {"a": 4.005, "c": 21.423}, "sites": [["Ba", "2a", 0, 0, 0], ["Ba", "4e", 0, 0, 0.1836], ["Rh", "4e", 0, 0, 0.4036], ["O", "2b", 0, 0, 0.5], ["O", "4e", 0, 0, 0.3098], ["O", "8g", 0, 0.5, 0.0959]], "relaxed_in": "r²SCAN", "starting_structure": "a calculated one from the Alexandria database"}, "values": {"plasma_frequency_eV": 2.91, "rms_fermi_velocity_1e5_m_per_s": 3.1, "resistivity_times_mean_free_path_1e-16_ohm_m2": 20.0, "lowest_plasma_frequency_eV": 0.12, "highest_plasma_frequency_eV": 3.57, "resistivity_times_mean_free_path_along_best_axis_1e-16_ohm_m2": 13.3, "resistivity_times_mean_free_path_along_worst_axis_1e-16_ohm_m2": null}, "ground_state": {"method": "r²SCAN", "program": "dft", "energy_above_hull_meV_per_atom": 50, "magnetic_order": "antiferromagnetic", "kind_of_order_is_decided_in_this_method": false}, "notes_on_the_results": {"notes": ["The plasma frequency is 3.57 eV in the ab plane and 0.12 along c, with a root mean square of 2.91. On their own k-mesh, these sums have 0.48 states per eV and atom at the Fermi level.", "The resistivity times λ is 13.3 × 10⁻¹⁶ Ω m² in the ab plane and 7700 along c, with a harmonic mean of 20.0. A product of over 999 isn't given as a value, since it is only rough, and the k-mesh's noise can make it far too low.", "A plasma frequency under 0.2 eV may be mostly the k-mesh's noise.", "The remaining notes are on the crystal's structure and ground state.", "The magnetic order is undecided, since the lowest states are too close to rank with confidence.", "The ground state leaves out spin–orbit coupling, which is strong on Rh, and can change or remove the moments, and with them the order and any gap."]}, "run_times": {"this_property": ["r²SCAN single point with band energies, 5 runs (12 atoms, 576 k-points, spin-polarised): from 24 s (bands at 60 k-points) to 60 s (bands at 320 k-points) on 16 vCPUs (AMD EPYC), summing to 3.3 min.", "BoltzTraP2, band interpolation and Boltzmann transport, 3 runs (12 atoms, 16 bands): from 8 s (60 irreducible k-points) to 9 s (302 irreducible k-points) on 4 vCPUs (AMD EPYC), summing to 25 s.", "Together these used 55 vCPU-minutes."]}}